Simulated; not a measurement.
{"formula": "CsAu(NH3)", "space_group": "C2/c", "property": "elastic stiffness", "method": {"name": "r²SCAN, from the stresses under strains of about 1% with the atoms relaxed, at 0 K", "program": "dft", "known_error": "In our tests of r²SCAN on semiconductors and insulators without moments, the bulk modulus was typically 6% from the measured one (167 crystals), and the shear modulus 4%, mostly too high (57)."}, "notes": ["The constants are the independent ones, in Voigt's notation, with x along a and y in the plane of a and b.", "The first three moduli are a polycrystal's, as Hill's means of Reuss's and Voigt's bounds, and they give the sound speeds and the Debye temperature. The hydrostatic bulk modulus is a single crystal's, in the limit of zero pressure. The minimum conductivity is Cahill's estimate of what vibrations alone would carry in the same solid fully disordered, at high temperature, and isn't the crystal's.", "An elastically stable crystal can still have unstable vibrations.", "The values leave out spin–orbit coupling."], "values": {"bulk_modulus_GPa": 14.4, "shear_modulus_GPa": 5.9, "young_modulus_GPa": 15.7, "poisson_ratio": 0.32, "elastically_stable": true, "elastic_constants_GPa": {"C11": 23.1, "C12": 10.4, "C13": 10.9, "C22": 27.2, "C23": 8.6, "C33": 20.6, "C44": 3.8, "C55": 10.2, "C66": 4.2, "C15": -0.4, "C25": 0.4, "C35": 0.1, "C46": 0.3}, "density_g_per_cm3": 5.33, "hydrostatic_bulk_modulus_GPa": 14.4, "bulk_modulus_bounds_GPa": [14.4, 14.5], "shear_modulus_bounds_GPa": [5.5, 6.4], "universal_anisotropy_index": 0.79, "bulk_over_shear_modulus": 2.43, "young_moduli_along_x_y_z_GPa": [15.9, 21.6, 14.8], "linear_compressibilities_along_x_y_z_per_TPa": [20.6, 19.6, 29.5], "longitudinal_sound_speed_km_per_s": 2.05, "transverse_sound_speed_km_per_s": 1.06, "mean_sound_speed_km_per_s": 1.18, "debye_temperature_K": 134, "minimum_lattice_thermal_conductivity_W_per_m_K": 0.34}, "structure": {"cell": {"a": 7.623, "b": 7.007, "c": 16.654, "beta": 103.5}, "sites": [["Cs", "8f", 0.0717, 0.1258, 0.3949], ["Au", "8f", 0.102, 0.3753, 0.951], ["N", "8f", 0.2222, 0.519, 0.2489], ["H", "8f", 0.1695, 0.4542, 0.7991], ["H", "8f", 0.2466, 0.376, 0.2493], ["H", "8f", 0.1207, 0.4554, 0.6975]], "relaxed_in": "r²SCAN", "starting_structure": "a measured one from the Crystallography Open Database"}, "ground_state": {"method": "r²SCAN", "program": "dft", "energy_above_hull_meV_per_atom": 12, "magnetic_order": "none"}, "notes_on_the_results": {"notes": ["The remaining notes are on the crystal's structure and ground state.", "At its size, the gap in r²SCAN is typically 20 to 40% too narrow, by our tests, and can be under half the real one."]}, "run_times": {"this_property": ["r²SCAN relaxation in a fixed cell for the elastic constants, 9 runs (24 atoms, 48 k-points): from 9 s (2 steps) to 32 s (5 steps) on 16 vCPUs, summing to 2.4 min."]}}